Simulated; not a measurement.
{"formula": "Ca2NiPtO6", "space_group": "C2/m", "property": "Bader charges", "method": {"name": "r²SCAN+U (U = 2.4 eV on Ni), with Bader's analysis of the density", "program": "our DFT code", "known_error": "In our tests on over 100 crystals, our DFT code's and VASP's mean charges of an element differed by 0.01 e in the median, and by about 0.3 e at most, in perchlorates, where our DFT code's match a calculation with all the electrons."}, "notes": ["A Bader charge is not an oxidation state: in a salt it's usually smaller, and in an alloy it also counts how the atoms share the space.", "Our own script averages the atoms' charges, and gives any maximum of the density on a bond between two like atoms of a non-metal or metalloid to those atoms.", "Electrons between the atoms, as in an electride, count as an atom's unless the density has a maximum there.", "The values leave out spin–orbit coupling.", "The remaining notes are on the crystal's structure and ground state.", "The magnetic orders were compared without spin–orbit coupling, which is strong on Pt, and can change which is lowest.", "r²SCAN+U can choose the wrong magnetic order, or give one to a crystal that really has none."], "caution": "The crystal's structure or ground state is in some doubt; see the notes after the results.", "structure": {"cell": {"a": 9.423, "b": 5.394, "c": 5.513, "beta": 125.31}, "sites": [["Ca", "4i", 0.2505, 0, 0.7349], ["Ni", "2a", 0, 0, 0], ["Pt", "2d", 0, 0.5, 0.5], ["O", "4i", 0.257, 0, 0.1548], ["O", "8j", 0.059, 0.2506, 0.3142]], "relaxed_in": "r²SCAN+U (U = 2.4 eV on Ni)", "starting_structure": "a calculated one from the Alexandria database"}, "values": {"mean_charges_e": {"Ca": 1.62, "Ni": 1.41, "Pt": 1.9, "O": -1.09}, "mean_basin_volumes_Å3": {"Ca": 11.5, "Ni": 8.2, "Pt": 11.2, "O": 12.0}}, "ground_state": {"method": "r²SCAN+U", "program": "our DFT code", "energy_above_hull_meV_per_atom": 91, "magnetic_order": "ferrimagnetic"}, "notes_on_the_results": {"notes": ["The remaining notes are on the crystal's structure and ground state.", "Another structure of this formula, one from Alexandria in space group P2_1/c, lies 32 meV per atom below the crystal.", "The crystal comes out as a metal with its U, which suits insulators: a U favours moments, and an order of charges or orbitals that would open a gap can be missed.", "Spin–orbit coupling takes the ground state's density of states at the Fermi level from 0.44 to 0.31 per eV per atom."]}, "run_times": {"this_property": ["Our DFT code, r²SCAN+U single point with Bader charges (10 atoms, 9×9×9 k-mesh, spin-polarised): 41 s on 16 vCPUs (AMD EPYC)."]}}